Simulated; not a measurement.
{"formula": "TlBi3O4Cl2", "space_group": "Amm2", "property": "band gap", "method": {"name": "HSE06, without phonons or spin–orbit coupling, but for the values that name the coupling", "program": "dft", "known_error": "In our tests on ten halides of Tl or Pb, HSE06 without spin–orbit coupling missed the measured gap by 0.3 eV on average, either way."}, "notes": ["HSE06's band edges were sought on its k-mesh, at points where the ground state's bands lie at or near their edges, and where its own levels pointed to a narrower gap. So a place that symmetry doesn't fix is usually taken from those bands, and is only rough.", "The change that spin–orbit coupling makes to the gap is from HSE06 made self-consistent with it.", "In our tests on five halides of Tl or Pb, HSE06's gap with the coupling was 0.4 to 1.0 eV narrower than the measured one.", "Coordinates of k are in the reciprocal axes of the conventional cell."], "values": {"band_gap_eV": 2.4, "gap_type": "indirect", "valence_top_at": "near k = (0.5, 0.5, 0)", "conduction_bottom_at": "Γ", "least_direct_gap_eV": 2.78, "least_direct_gap_at": "Γ", "band_gap_with_spin_orbit_eV": 2.12, "least_direct_gap_with_spin_orbit_eV": 2.5}, "structure": {"cell": {"a": 5.56, "b": 5.54, "c": 12.682}, "sites": [["Tl", "2a", 0, 0, 0], ["Bi", "2a", 0, 0, 0.2784], ["Bi", "2b", 0.5, 0, 0.4565], ["Bi", "2b", 0.5, 0, 0.7791], ["O", "8f", 0.2607, 0.24, 0.3673], ["Cl", "2a", 0, 0, 0.6511], ["Cl", "2b", 0.5, 0, 0.1385]], "relaxed_in": "r²SCAN+rVV10", "starting_structure": "a calculated one, made by putting other elements into a structure from the Materials Project or the Crystallography Open Database and relaxing it with the learned potential PET-OMat"}, "ground_state": {"method": "r²SCAN+rVV10", "program": "dft", "energy_above_hull_meV_per_atom": 0, "band_gap_eV": 1.89, "band_gap_with_spin_orbit_eV": 1.62, "magnetic_order": "none"}, "run_times": {"this_property": ["HSE06 single point with band energies, 2 runs (10 atoms): 17 s (48 k-points, bands at 1 k-point) and 19 s (3×3×3 k-mesh, bands at 3 k-points) on 16 vCPUs (Intel Xeon).", "HSE06+SOC single point with band energies (10 atoms, 3×3×3 k-mesh, bands at 3 k-points): 2.1 min on 16 vCPUs (Intel Xeon).", "Together these used 43 vCPU-minutes."]}}